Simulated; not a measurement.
{"formula": "CoFe2O4", "space_group": "Fd-3m", "property": "phonon spectrum", "method": {"name": "harmonic phonons by finite displacements in r²SCAN+U", "program": "The DFT code for the forces and phonopy 4.13 for the interpolation, with our own scripts for the force constants and sums", "known_error": "In our tests of r²SCAN on magnetic insulators, mostly with a U, the highest optical frequency at Γ, without any longitudinal shift, was typically 1% from the measured one and at worst 35% (17 crystals), and the entropy, which lacks the spins' part, up to 22% too low (4)."}, "notes": ["The force constants are from frozen waves at 3 distinct wavevectors, on a superlattice that is at least 11 Å across.", "The LO–TO splitting is from Born charges and ε∞ found by perturbation theory with PBEsol+U, on the crystal as relaxed in PBEsol+U, with a U of 3.32 eV on Co and 3.5 eV on Fe, so the longitudinal modes and the highest frequency are less sure than the rest.", "The sums over the modes are given whether or not the crystal survives to each temperature, and leave out anharmonicity, thermal expansion and the spins' part.", "The forces are those of its calculated ferrimagnetic order at 0 K.", "An instability between the calculated wavevectors could be missed, as could a weak one to a uniform strain.", "The Debye temperature is that of a Debye spectrum with the same mean frequency, and can lie far from the usual one, which rests on the sound waves.", "The dispersion's lines are in the reciprocal axes of the conventional cell, and run from Γ up to the wave that doubles the primitive cell. A point with * is interpolated, which is least sure for the lowest branches, and can make a real mode imaginary. At ζ = 0 the longitudinal modes have their shift for that direction.", "The remaining notes are on the crystal's structure and ground state.", "In our tests on oxides, the gap in r²SCAN with a U missed measured ones by 0.5 eV on average, and was about as often too wide as too narrow.", "r²SCAN+U can choose the wrong magnetic order, or give one to a crystal that really has none."], "caution": "The crystal's structure or ground state is in some doubt; see the notes after the results.", "structure": {"origin_choice": 2, "cell": {"a": 8.453}, "sites": [["Co", "8a", 0.125, 0.125, 0.125], ["Fe", "16d", 0.5, 0.5, 0.5], ["O", "32e", 0.2598, 0.2598, 0.2598]], "relaxed_in": "r²SCAN+U (U = 2.3 eV on Co and 2.5 eV on Fe)", "starting_structure": "a calculated one from the Materials Project"}, "values": {"has_imaginary_modes": false, "highest_frequency_cm-1": 659, "optical_frequencies_at_gamma_cm-1": [126, 126, 126, 185, 185, 185, 191, 191, 191, 218, 218, 319, 319, 319, 330, 330, 330, 351, 351, 358, 358, 358, 368, 368, 368, 422, 465, 465, 465, 477, 477, 526, 526, 526, 571, 571, 571, 636, 659], "frequencies_at_zone_boundary_cm-1": {"L": [91, 91, 120, 128, 128, 169, 169, 176, 204, 204, 207, 241, 253, 253, 277, 311, 311, 333, 333, 336, 336, 348, 353, 377, 377, 386, 395, 395, 456, 456, 466, 479, 479, 523, 524, 524, 555, 555, 595, 601, 637, 650], "X": [118, 118, 127, 127, 177, 177, 180, 180, 183, 183, 235, 235, 248, 248, 280, 280, 333, 333, 337, 337, 337, 337, 375, 375, 375, 375, 420, 420, 436, 436, 508, 508, 511, 511, 516, 516, 542, 542, 593, 593, 633, 633]}, "dispersion_cm-1": {"(ζ, 0, 0)": {"ζ = 0": [0, 0, 0, 126, 126, 126, 185, 185, 185, 191, 191, 191, 218, 218, 319, 319, 330, 330, 330, 350, 351, 351, 358, 358, 368, 368, 368, 422, 458, 465, 465, 465, 477, 477, 526, 526, 571, 571, 571, 606, 636, 659], "ζ = 1/2*": [80, 80, 131, 131, 134, 146, 166, 184, 184, 195, 205, 205, 206, 253, 315, 315, 332, 335, 337, 341, 341, 353, 353, 373, 373, 374, 390, 397, 454, 466, 477, 477, 479, 490, 523, 523, 563, 563, 585, 604, 627, 653], "ζ = 1": [118, 118, 127, 127, 177, 177, 180, 180, 183, 183, 235, 235, 248, 248, 280, 280, 333, 333, 337, 337, 337, 337, 375, 375, 375, 375, 420, 420, 436, 436, 508, 508, 511, 511, 516, 516, 542, 542, 593, 593, 633, 633]}, "(ζ, ζ, 0)": {"ζ = 0": [0, 0, 0, 126, 126, 126, 185, 185, 185, 191, 191, 191, 218, 218, 319, 319, 330, 330, 330, 350, 351, 351, 358, 358, 368, 368, 368, 422, 458, 465, 465, 465, 477, 477, 526, 526, 571, 571, 571, 606, 636, 659], "ζ = 1/2*": [83, 114, 133, 134, 140, 167, 168, 175, 186, 194, 206, 222, 238, 263, 298, 307, 316, 331, 339, 342, 346, 350, 361, 363, 369, 378, 396, 406, 451, 453, 467, 487, 489, 513, 519, 529, 555, 556, 588, 612, 624, 649], "ζ = 1": [118, 118, 127, 127, 177, 177, 180, 180, 183, 183, 235, 235, 248, 248, 280, 280, 333, 333, 337, 337, 337, 337, 375, 375, 375, 375, 420, 420, 436, 436, 508, 508, 511, 511, 516, 516, 542, 542, 593, 593, 633, 633]}, "(ζ, ζ, ζ)": {"ζ = 0": [0, 0, 0, 126, 126, 126, 185, 185, 185, 191, 191, 191, 218, 218, 319, 319, 330, 330, 330, 350, 351, 351, 358, 358, 368, 368, 368, 422, 458, 465, 465, 465, 477, 477, 526, 526, 571, 571, 571, 606, 636, 659], "ζ = 1/4*": [57, 57, 123, 129, 136, 136, 174, 174, 188, 191, 191, 204, 237, 237, 319, 319, 328, 336, 336, 337, 345, 345, 357, 357, 363, 386, 386, 402, 459, 462, 462, 476, 476, 495, 524, 524, 565, 565, 583, 611, 631, 656], "ζ = 1/2": [91, 91, 120, 128, 128, 169, 169, 176, 204, 204, 207, 241, 253, 253, 277, 311, 311, 333, 333, 336, 336, 348, 353, 377, 377, 386, 395, 395, 456, 456, 466, 479, 479, 523, 524, 524, 555, 555, 595, 601, 637, 650]}}, "density_of_states": {"bin_width_cm-1": 40, "percent_of_modes": [0, 1, 3, 8, 12, 4, 5, 5, 15, 10, 4, 7, 7, 9, 4, 5, 2]}, "mean_frequency_cm-1": 353, "mean_frequency_by_element_cm-1": {"Co": 210, "Fe": 247, "O": 441}, "debye_temperature_of_the_mean_frequency_K": 677, "widest_gap_cm-1": 12, "branch_groups": [{"branches": 40, "range_cm-1": [0, 612], "kinetic_energy_percent": {"O": 55, "Fe": 30, "Co": 15}}, {"branches": 2, "range_cm-1": [624, 659], "kinetic_energy_percent": {"O": 96}}], "zero_point_energy_meV_per_atom": 65.6, "vibrational_free_energy_meV_per_atom": {"50 K": 66, "100 K": 65, "200 K": 57, "298 K": 42, "600 K": -39, "1000 K": -203}, "vibrational_entropy_J_per_K_mol_atoms": {"50 K": 0.7, "100 K": 3.5, "200 K": 10.9, "298 K": 17.9, "600 K": 33.0, "1000 K": 45.2}, "isochoric_heat_capacity_J_per_K_mol_atoms": {"50 K": 1.9, "100 K": 6.8, "200 K": 15.1, "298 K": 19.3, "600 K": 23.3, "1000 K": 24.3}, "isochoric_specific_heat_at_298_K_J_per_g_K": 0.576, "mean_on_site_force_constant_N_per_m": {"Co": 186, "Fe": 245, "O": 198}, "rms_displacement_along_one_axis_at_298_K_Å": {"Co": 0.07, "Fe": 0.068, "O": 0.071}, "rms_displacement_along_one_axis_at_0_K_Å": {"Co": 0.04, "Fe": 0.039, "O": 0.052}}, "measured": ["Measured: heat capacity 37.454 cal/(mol K) (298 K).", "Measured: heat capacity 152.2 J/(mol K) (spinel, ceramic, 296.02 K).", "Measured: highest zone-centre phonon 682 cm⁻¹ (cubic inverse spinel, powder, Raman spectroscopy).", "Measured: highest zone-centre phonon 696 cm⁻¹ (single crystal, 298 K, highest Raman band).", "Measured: highest zone-centre phonon 696 cm⁻¹ (single crystal, 298 K, Raman spectroscopy).", "Measured: standard entropy 142.7 J/(mol K) (cubic, 298 K).", "Measured: standard entropy 34.1 cal/(mol K), or 20.4 J/(K·mol of atoms) (298 K)."], "ground_state": {"method": "r²SCAN+U", "program": "dft", "energy_above_hull_meV_per_atom": 11, "magnetic_order": "ferrimagnetic"}, "notes_on_the_results": {"notes": ["The optical frequencies at Γ are without the shift of the longitudinal modes, which takes none above the highest.", "The zone's boundary is listed only where a wave doubles the cell. The softest mode there has 59% of its kinetic energy on Fe, 23% on O and 17% on Co, and moves the atoms mostly across the wavevector. Fe moves furthest.", "The remaining notes are on the crystal's structure and ground state.", "The crystal lies 11 meV per atom above another structure of this formula, one from the Materials Project in space group Imma."]}, "run_times": {"this_property": ["r²SCAN+U single point (14 atoms, 8×8×8 k-mesh, spin-polarised): 21 s on 4 vCPUs (AMD EPYC).", "r²SCAN+U single point, 14 runs (spin-polarised): from 63 s (14 atoms, 8×8×8 k-mesh) to 3.2 min (28 atoms, 256 k-points) on 16 vCPUs (AMD EPYC), summing to 33 min.", "PBEsol+U single point, 6 runs (14 atoms, spin-polarised): from 7 s (4×4×4 k-mesh, light settings) to 17 s (8×8×8 k-mesh) on 4 vCPUs (Intel Xeon), summing to 70 s.", "PBEsol+U search for the lowest filling of the orbitals, 2 runs (14 atoms, 16 k-points, spin-polarised, light settings): 7 to 9 s each on 4 vCPUs (Intel Xeon).", "PBEsol+U relaxation (14 atoms, 5×5×5 k-mesh, spin-polarised, 5 steps): 15 s on 4 vCPUs (Intel Xeon).", "PBEsol+U single point with band energies, 2 runs (14 atoms, 7×7×7 k-mesh, spin-polarised): 14 s (bands at 2 k-points) and 20 s (bands at 48 k-points) on 4 vCPUs (Intel Xeon).", "PBEsol+U DFPT permittivity and Born charges with their ground state (14 atoms, 6×6×6 k-mesh, 8×8×8 k-mesh for the field's response in a reduced basis, spin-polarised): 1.9 min on 16 vCPUs (AMD EPYC).", "phonopy, phonon spectrum and thermal properties from given force constants (14 atoms): 7 s on 4 vCPUs (Intel Xeon).", "phonopy, phonon density of states from given force constants (14 atoms): 3 s on 4 vCPUs (Intel Xeon).", "phonopy, phonon dispersion from given force constants (14 atoms): 2 s on 4 vCPUs (AMD EPYC).", "Together these used 9.6 vCPU-hours."]}}